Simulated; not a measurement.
{"formula": "CuMn2O5", "space_group": "C2/c", "property": "magnetic ordering temperature, exchange couplings and magnons", "method": {"name": "r²SCAN linear response, with a classical Monte Carlo", "program": "The DFT code and UppASD 6.0.2"}, "notes": ["These values belong to the calculated collinear order, which may well not be the real one, and another order would have others.", "The spins are turned slightly, with all the electrons free to relax, and the energy is mapped on E = −Σ J e·e over pairs of unit vectors, so a positive J favours parallel spins.", "In a ferrimagnet the Curie–Weiss temperature describes only the susceptibility far above the transition, and says little about the transition itself.", "The response leaves out the U with which the crystal was relaxed.", "The Curie–Weiss temperature is much rougher than an ordering temperature, and can have the wrong sign where couplings compete.", "A coupling's neighbours are the number of such pairs that an atom of its first site has, on average.", "The remaining notes are on the crystal's structure and ground state.", "In our tests on ten oxides and oxychlorides of divalent Cu, the gap in r²SCAN with a U missed measured ones by 0.4 eV on average, and was from 1.0 too narrow to 0.4 too wide.", "r²SCAN+U can choose the wrong magnetic order, or give one to a crystal that really has none.", "Where Cu is beyond divalent, the gap and the moments can be false: r²SCAN with a U gave both to LaCuO₃, whose films are paramagnetic metals (Wang et al., arXiv:2504.07369, 2025)."], "values": {"curie_temperature_K": 176, "mean_field_temperature_K": 290, "curie_weiss_temperature_K": -86, "model_keeps_the_order": true, "magnon_bandwidth_meV": 245, "spin_wave_stiffness_meV_Å2": 81, "exchange_stiffness_pJ_per_m": 2.1, "mean_spins_with_what_they_induce_μB": {"Cu": 0.82, "Mn": 2.91}, "chief_couplings": [{"pair": "Mn–Mn", "distance_Å": 2.89, "neighbours": 1, "spins": "parallel", "J_meV": -6.0}, {"pair": "Mn–Mn", "distance_Å": 2.89, "neighbours": 1, "spins": "parallel", "J_meV": 3.4}, {"pair": "Mn–Mn", "distance_Å": 3.41, "neighbours": 2, "spins": "parallel", "J_meV": 3.2}, {"pair": "Cu–Mn", "distance_Å": 3.02, "neighbours": 2, "spins": "opposed", "J_meV": -3.3}, {"pair": "Cu–Mn", "distance_Å": 3.38, "neighbours": 2, "spins": "opposed", "J_meV": -22.7}, {"pair": "Cu–Mn", "distance_Å": 3.38, "neighbours": 2, "spins": "opposed", "J_meV": -14.6}, {"pair": "Cu–Mn", "distance_Å": 3.48, "neighbours": 2, "spins": "opposed", "J_meV": -6.5}, {"pair": "Cu–Mn", "distance_Å": 3.48, "neighbours": 2, "spins": "opposed", "J_meV": -4.7}, {"pair": "Cu–Mn", "distance_Å": 4.12, "neighbours": 2, "spins": "opposed", "J_meV": -0.8}, {"pair": "Cu–Cu", "distance_Å": 3.41, "neighbours": 2, "spins": "parallel", "J_meV": 0.08}]}, "structure": {"cell": {"a": 10.372, "b": 4.804, "c": 6.82, "beta": 114.51}, "sites": [["Cu", "4a", 0, 0, 0], ["Mn", "8f", 0.1855, 0.4991, 0.3822], ["O", "4e", 0, 0.339, 0.25], ["O", "8f", 0.1345, 0.1621, 0.9398], ["O", "8f", 0.1979, 0.3176, 0.6338]], "relaxed_in": "r²SCAN+U (U = 3 eV on Cu and 1.7 eV on Mn)", "starting_structure": "a calculated one from the Open Quantum Materials Database"}, "ground_state": {"method": "r²SCAN+U", "program": "dft", "energy_above_hull_meV_per_atom": 82, "magnetic_order": "ferrimagnetic", "kind_of_order_is_decided_in_this_method": null}, "notes_on_the_results": {"notes": ["In this calculation it is an insulator.", "All of one atom's couplings add up to: Cu +101, Mn +57.8 meV. In such a sum each counts as positive where it favours this order. The model fades them out between 7 and 14 Å, and each sum is of the faded ones, though the chief couplings are given whole. In the model, parallel spins lie 69 meV per spin above this order, with the structure held.", "In the model this order is stable against every small turn, so no spiral, canting or other order lies lower.", "The magnons are from linear spin-wave theory without anisotropy. Their stiffness is the geometric mean of three principal values that run from 29 to 210 meV Å².", "The response is on a k-mesh of 240 points, with a smearing of 0.05 eV.", "With the same couplings, quantum spins that all had one S would have mean-field and Curie–Weiss temperatures (S + 1)/S times as large as these classical ones. But the model's moments differ in size, and if the real spins do too, no such factor holds.", "For Cr, Mn, Fe and Ni, r²SCAN's couplings are usually too strong (judging by Alaei et al., arXiv:2504.15764). Classical spins order too low, which partly hides that in the temperature.", "On Cu, r²SCAN's magnons are probably too high, as Sr₂CuO₂Cl₂'s are by nearly half.", "The remaining notes are on the crystal's structure and ground state.", "Whether the kind of order is decided isn't given, since it didn't pass our checks."]}, "run_times": {"this_property": ["r²SCAN single point (16 atoms, 100 k-points, spin-polarised, light settings): 32 s on 4 vCPUs (AMD EPYC).", "r²SCAN single point with exchange couplings (16 atoms, 240 k-points, spin-polarised): 5.3 min on 16 vCPUs (Intel Xeon).", "UppASD, classical Heisenberg Monte Carlo temperature scan with the model's ground state and spin waves (6 spins and 1,314 couplings per cell, supercells of some thousands of spins): 3.2 min on 2 vCPUs (AMD EPYC).", "Together these used 93 vCPU-minutes."]}}